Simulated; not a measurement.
{"title": "Selective deposition: binding and first reactions of HfCp(OMe)₃ [(cyclopentadienyl)trimethoxohafnium] on bare Cu(111)", "notation": "A star marks what is bound to the surface. Cp is cyclopentadienyl and OMe is methoxo.", "series": [{"series": "Selective deposition: HfCp(OMe)₃ [(cyclopentadienyl)trimethoxohafnium] on each surface", "what_changes": "the surface"}, {"series": "Selective deposition: each precursor on bare Cu(111)", "what_changes": "the precursor"}], "method": {"slab": "The slab was cut from the bulk crystal, with 4 atomic layers. The lowest 2 are held at the bulk's places. For this record DFT relaxed all but the 32 held atoms of the slab's 64 (Cu₆₄), in a periodic cell of 10.07 by 10.07 Å at 120° (0.88 nm²) that is 27.5 Å high.", "dft": "Plane-wave PAW DFT, with a cutoff of 540 eV (around which the plane waves fade out), a 4×4 mesh of k-points shifted from Γ by 0.5 and 0.5 of a step, Gaussian smearing of 0.2 eV and a dipole correction. Each gas is one molecule in a box, at the same cutoff. Structures were converged on r²SCAN+rVV10's own forces, to 0.03 eV/Å unless a doubt says otherwise, by our optimiser, in which a learned potential only chooses the next point. Each energy is then a single point with a search for lower electronic states, magnetic ones included. The values in optB88-vdW, rev-vdW-DF2 and RPBE are such single points on r²SCAN+rVV10's structures, and not those methods' own minima or saddles. RPBE has no dispersion term, so can put a state that dispersion binds, as it does a large adsorbed molecule, far too high.", "search_for_poses": "Poses of the whole molecule were proposed by the learned potential PET-MAD-S 1.6.0 and another learned potential, from 240 starts and by brief heating. DFT relaxed 6 of the lowest. The bound state is the lowest that stayed whole, of those and of the reactions' own starts, and a lower one may exist.", "search_for_reactions": "The sorts of reaction were chosen by rule, from the molecule's groups and the face's sites. Each was searched with the potential PET-MAD (PET-MAD-S 1.6, learned from r²SCAN without spin), with D3(BJ) added, from many docked starts at a few sites of each kind and from the lowest poses, by climbing from half-made bonds and by driving them. DFT followed the likeliest paths of the likeliest sorts, going by their tops and by how firmly their products are held. A product is its own path's, and a lower one may lie at another site. A saddle has a negative curvature in DFT, and was followed down on both sides. No barrier was searched for between the gas, the bound state and a path's own start. A lower path, or another reaction altogether, may exist.", "warnings": "The optimiser's points go through the program's interface for dynamics, which can warn of a trajectory's energy whenever the search jumps to an unrelated structure. A real change of electronic state at a given structure shows against its single point, and is then listed as a doubt.", "states": "All of these are r²SCAN+rVV10's, unless a key names another method. An atom's number is its place in the cell, and a bonded neighbour is any atom within about 1.3 times the sum of the covalent radii, which at a saddle can be a mere contact. Energies count from the surface before the step, with any arriving gas far away. An imaginary wavenumber is from DFT's curvature along a direction that the optimiser's model gave, so its size is a lower limit. Where a molecule has no bound empty level, its LUMO is a state of its box. A d band's centre is taken from 10 eV below the Fermi level to 5 eV above. The dipole is the whole cell's, and is positive where its positive end is on top. Lists of vibrations hold the other atoms still, and so can give a smaller imaginary one. Positions are those of the molecule and the atoms that hold it, with the vacuum along +z."}, "known_errors": ["This method's transition states missed our check against measurements: r²SCAN+rVV10 put 18 of 19, mostly of small molecules on silicon and metals, lower against the gas than experiments do, and was off by 0.38 eV on average (76% of their mean size, or 3.7 decades in a rate at 250 °C), and rev-vdW-DF2 by 0.30 eV (59%). A second check judged r²SCAN+rVV10's mean errors by pass marks that we fixed beforehand. Its measurements are mostly of small molecules, and its desorptions mostly of weakly bound ones, near 200 K. The 55 free-energy barriers to desorption from metals were 22% off, mostly too high, which passes, but is no better than guessing one value for all (rev-vdW-DF2 was 30% off, mostly too low, and misses). Without Au and Ag r²SCAN+rVV10's error is 32%, which would miss. The 31 on bare oxides and graphite were 18% off, which passes (rev-vdW-DF2 was 29% off, and misses). The 20 prefactors of desorption were 1.5 decades off, mostly too high, which only just passes, but is no better than guessing one value for all. The 16 free-energy barriers to a first reaction on metals were 26% off, mostly too low, which misses (rev-vdW-DF2 was 26% off, mostly too low, and misses). The 14 free-energy barriers to a layer's decomposition on metals were 51% off, mostly too high, which misses, and is no better than guessing one value for all (rev-vdW-DF2 was 50% off, and misses). The worst was four times too high, in a perfect layer that left its fragments no free site, and 3 more layers gave no value. The 10 chances that a precursor reacts at a collision were 4.2 decades off, too high in 8, which misses, and is no better than guessing one value for all (rev-vdW-DF2 was 4.0 decades off, too high in 8, and misses). About half of those references are our estimates from the dose that saturates a face, whereas the calculation is for its best site. The 12 chances that H₂ or CH₄ reacts at a collision with a metal were 1.6 decades off, too high in 12, which passes (rev-vdW-DF2 was 1.0 decades off, too high in 10, and passes). The 43 full layers' densities were 27% off, which misses. On metals the outcome was right for 42 of 43 molecules that react on heating, and 18 of 27 that leave whole, which misses. Another 5 of its slowest cases hadn't ended. No rate was checked for a precursor of Mo, Ru or Hf, on a native oxide, or for any precursor on a layer.", "In r²SCAN+rVV10, 39 bound states moved by 0.02 eV on average (1% of the binding), and by 0.2 eV at most. The tops of 34 fastest reactions moved by 0.11 eV (11% of the barrier): four were lower by 0.1 to 0.5 eV, and three were higher, the worst by 0.8 and 1.2 eV. Once a slower reaction's top fell by 0.5 eV, which made it the fastest. Both searches share their potentials and their rules for sites, so they can miss the same path.", "Outside the rates, energies are electronic ones, extrapolated to no smearing, with no zero-point, thermal or entropy terms and no spin–orbit coupling. They hold for this slab and coverage, and the slab's size wasn't varied for this case.", "The face is one ideal slab, without steps, defects or impurities other than any that its description names, and it carries one such molecule in each cell.", "These are calculated steps on ideal slabs, and no forecast of whether or where a film grows, even where the methods agree. A rule that we built on such steps called 22 of 50 published cases of selective deposition rightly (44%), where always saying “no selectivity” gets 25."], "binding": {"value": {"quantity": "adsorption energy, which is negative where it binds. With its sign turned it's the barrier to desorption, if none lies in the way of adsorption", "eV": {"r²SCAN+rVV10": -1.34, "optB88-vdW": -1.05, "rev-vdW-DF2": -0.82, "RPBE": 1.28}, "agreement": "The slab's 3 methods with dispersion agree on the sign, and span 0.52 eV, or 39% of r²SCAN+rVV10's value. RPBE, without dispersion, has the opposite sign to r²SCAN+rVV10."}, "relaxed_poses_above_the_lowest_in_r²SCAN+rVV10_eV": "0.00, 0.01, 0.02, 0.15, 0.16, 0.16. These are the relaxations' own energies, before any search for a lower magnetic state.", "held_by": "2 bonds between its Hf and the face's Cu and 2 bonds between its O and the face's Cu", "shortest_distances_Å": {"its Hf to the face's Cu": 2.89, "its O to the face's Cu": 2.01}, "its_most_stretched_bond": "Hf–O, by 8%", "states": {"the surface alone": {"bonded_neighbours_Å": {"Cu50": "9 Cu at 2.50 to 2.52", "Cu54": "9 Cu at 2.50 to 2.52"}, "bader_charges_e": {"Cu50": -0.03, "Cu54": -0.03}, "work_function_eV": 4.93, "d_band_centres_from_the_fermi_level_eV": {"Cu50": -2.64, "Cu54": -2.64}, "dipole_e_Å": 0.0}, "the free molecule": {"bonded_neighbours_Å": {"Hf65": "O87 1.92, O82 1.92, O77 1.93, C69 2.51, C68 2.52, C70 2.52, C67 2.52, C66 2.52", "O87": "C86 1.39, Hf65 1.92"}, "bader_charges_e": {"Hf65": 2.53, "O87": -1.26}, "homo_lumo_gap_eV": {"r²SCAN+rVV10": 5.6}}, "the bound molecule": {"bonded_neighbours_Å": {"Cu50": "O87 2.01, 9 Cu at 2.51 to 2.58", "Cu54": "9 Cu at 2.46 to 2.56, Hf65 2.89", "Hf65": "O77 1.91, O82 2.08, O87 2.09, C67 2.49, C66 2.49, C68 2.55, C70 2.56, C69 2.59, Cu54 2.89, Cu55 3.14", "O87": "C86 1.42, Cu50 2.01, Hf65 2.09"}, "bader_charges_e": {"Cu50": 0.21, "Cu54": -0.25, "Hf65": 2.44, "O87": -1.22, "sum over the atoms from the gas": -0.11}, "work_function_eV": 3.72, "dipole_e_Å": 0.59}}, "vibrations": {"method": "r²SCAN+rVV10, harmonic, with imaginary wavenumbers written as negative", "moving_atoms": "C8H14HfO3", "zero_point_energy_less_the_reactants_eV": 0.01, "wavenumbers_per_cm": [3230, 3220, 3210, 3203, 3173, 3039, 3034, 3031, 3018, 3011, 2998, 2951, 2943, 2936, 1481, 1477, 1471, 1469, 1468, 1467, 1465, 1463, 1460, 1453, 1452, 1391, 1383, 1279, 1177, 1174, 1172, 1169, 1157, 1156, 1150, 1146, 1081, 1075, 1041, 1033, 1030, 1029, 912, 905, 861, 859, 814, 811, 801, 629, 620, 497, 458, 416, 304, 282, 273, 254, 246, 242, 221, 210, 192, 153, 131, 129, 117, 116, 99, 78, 61, 56, 53, 43, 28, 26, 20, 17]}, "positions_Å": "Cu50 -1.25 8.01 12.26; Cu54 1.26 7.98 12.08; Cu59 2.50 10.17 12.25; Hf65 0.77 8.81 14.81; C66 2.01 8.36 16.92; C67 0.77 7.69 17.03; C68 0.77 6.62 16.11; C69 2.01 6.62 15.44; C70 2.78 7.70 15.94; H71 2.32 9.23 17.50; H72 -0.04 7.97 17.69; H73 -0.05 5.94 15.92; H74 2.32 5.92 14.68; H75 3.76 7.98 15.60; C76 -0.37 11.65 15.82; O77 -0.17 10.29 15.56; H78 0.32 12.27 15.22; H79 -0.20 11.87 16.88; H80 -1.39 11.94 15.56; C81 3.08 10.94 15.07; O82 2.28 10.12 14.25; H83 2.62 11.08 16.06; H84 4.08 10.50 15.20; H85 3.21 11.93 14.61; C86 -2.23 8.02 15.08; O87 -1.07 7.99 14.26; H88 -2.96 7.29 14.72; H89 -2.68 9.02 15.06; H90 -1.97 7.78 16.12"}, "reactions": [{"sort": "scission of its Hf–C₅H₅ bond", "equation": "HfCp(OMe)₃ → Hf(OMe)₃* + C₅H₅*", "reacting_bonds": {"where_the_path's_search_began": "with the molecule's Hf brought to a Cu atom bonded to nine Cu, and its C to a Cu atom bonded to nine Cu", "bonds_to_break": ["Hf65–C66", "Hf65–C67", "Hf65–C68", "Hf65–C69", "Hf65–C70"], "pairs_that_the_search_drew_together": ["Hf65–Cu54", "C69–Cu53"]}, "outcome": "One saddle was found on the path.", "doubts": ["Some of these results are doubtful; see the notes after them."], "values": [{"quantity": "barrier, from the bound molecule to the highest saddle", "eV": {"r²SCAN+rVV10": 0.76, "optB88-vdW": 0.84, "rev-vdW-DF2": 0.79, "RPBE": 1.12}, "agreement": "The slab's 3 methods with dispersion span 0.08 eV, or 11% of r²SCAN+rVV10's value."}, {"quantity": "energy of the highest saddle, from the reactants apart", "eV": {"r²SCAN+rVV10": -0.57, "optB88-vdW": -0.21, "rev-vdW-DF2": -0.03, "RPBE": 2.4}, "agreement": "The slab's 3 methods with dispersion agree on the sign, and span 0.54 eV, or 95% of r²SCAN+rVV10's value. RPBE, without dispersion, has the opposite sign to r²SCAN+rVV10."}, {"quantity": "reaction energy with all the products on the surface, from the reactants apart", "eV": {"r²SCAN+rVV10": -1.65, "optB88-vdW": -1.29, "rev-vdW-DF2": -1.14, "RPBE": 1.05}, "agreement": "The slab's 3 methods with dispersion agree on the sign, and span 0.51 eV, or 31% of r²SCAN+rVV10's value. RPBE, without dispersion, has the opposite sign to r²SCAN+rVV10."}], "states": [{"state": "the path's start", "is": "a minimum", "energy_eV": -1.33, "lengths_Å": {"Hf65–C66": 2.48, "Hf65–C67": 2.48, "Hf65–C68": 2.56, "Hf65–C69": 2.6, "Hf65–C70": 2.56, "Hf65–Cu54": 2.91, "C69–Cu53": 3.41}, "bonded_neighbours_Å": {"Cu53": "9 Cu at 2.50 to 2.51", "Cu54": "9 Cu at 2.46 to 2.56, Hf65 2.91", "Hf65": "O77 1.92, O87 2.08, O82 2.08, C67 2.48, C66 2.48, C68 2.56, C70 2.56, C69 2.60, Cu54 2.91, Cu55 3.15", "C66": "H71 1.08, C70 1.41, C67 1.42, Hf65 2.48", "C67": "H72 1.08, C68 1.41, C66 1.42, Hf65 2.48", "C68": "H73 1.08, C67 1.41, C69 1.41, Hf65 2.56", "C69": "H74 1.08, C70 1.41, C68 1.41, Hf65 2.60", "C70": "H75 1.08, C66 1.41, C69 1.41, Hf65 2.56"}, "bader_charges_e": {"Cu53": -0.03, "Cu54": -0.24, "Hf65": 2.44, "C66": -0.17, "C67": -0.17, "C68": -0.14, "C69": -0.16, "C70": -0.14, "sum over the atoms from the gas": -0.1}, "work_function_eV": 3.74, "dipole_e_Å": 0.58, "other_bonds_since_the_reactants": "Cu50–O87, Cu55–Hf65 and Cu59–O82 formed"}, {"state": "the saddle", "is": "a saddle", "energy_eV": -0.57, "lengths_Å": {"Hf65–C66": 2.77, "Hf65–C67": 3.68, "Hf65–C68": 4.71, "Hf65–C69": 4.63, "Hf65–C70": 3.54, "Hf65–Cu54": 2.93, "C69–Cu53": 2.21}, "imaginary_wavenumber_per_cm": 19, "bonded_neighbours_Å": {"Cu53": "C69 2.21, 9 Cu at 2.50 to 2.58", "Cu54": "9 Cu at 2.44 to 2.58, Hf65 2.93", "Hf65": "O82 1.92, O77 1.93, O87 2.03, Cu55 2.60, Cu54 2.93, Cu50 3.03, Cu59 3.29, C66 2.77", "C66": "H71 1.09, C70 1.41, C67 1.42, Hf65 2.77", "C67": "H72 1.08, C68 1.42, C66 1.42", "C68": "H73 1.10, C67 1.42, C69 1.44, Cu52 2.38", "C69": "H74 1.08, C70 1.41, C68 1.44, Cu53 2.21", "C70": "H75 1.08, C66 1.41, C69 1.41"}, "bader_charges_e": {"Cu53": 0.13, "Cu54": -0.13, "Hf65": 2.37, "C66": -0.15, "C67": -0.09, "C68": -0.17, "C69": -0.15, "C70": -0.04, "sum over the atoms from the gas": -0.04}, "work_function_eV": 3.84, "dipole_e_Å": 0.54, "other_bonds_since_the_reactants": "Cu50–Hf65, Cu50–O87, Cu52–C68, Cu55–Hf65 and Cu59–Hf65 formed"}, {"state": "the path's end", "is": "a minimum", "energy_eV": -1.65, "lengths_Å": {"Hf65–C66": 4.84, "Hf65–C67": 4.64, "Hf65–C68": 4.79, "Hf65–C69": 5.25, "Hf65–C70": 4.69, "Hf65–Cu54": 5.64, "C69–Cu53": 2.17}, "bonded_neighbours_Å": {"Cu53": "C69 2.17, 9 Cu at 2.49 to 2.63", "Cu54": "C66 2.21, 9 Cu at 2.50 to 2.63", "Hf65": "O77 1.91, O82 1.91, O87 1.91, Cu51 2.83, Cu62 2.84, Cu63 2.90", "C66": "H71 1.08, C70 1.42, C67 1.44, Cu54 2.21", "C67": "H72 1.08, C68 1.42, C66 1.44, Cu49 2.29", "C68": "H73 1.08, C67 1.42, C69 1.43, Cu49 2.34", "C69": "H74 1.08, C70 1.43, C68 1.43, Cu53 2.17", "C70": "H75 1.09, C66 1.42, C69 1.43"}, "bader_charges_e": {"Cu53": 0.12, "Cu54": 0.12, "Hf65": 2.4, "C66": -0.14, "C67": -0.13, "C68": -0.12, "C69": -0.14, "C70": -0.12, "sum over the atoms from the gas": 0.06}, "work_function_eV": 3.74, "dipole_e_Å": 0.59, "other_bonds_since_the_reactants": "Cu49–C67, Cu49–C68, Cu51–Hf65, Cu54–C66, Cu62–Hf65 and Cu63–Hf65 formed"}], "vibrations_at_its_top": {"method": "r²SCAN+rVV10, harmonic, with imaginary wavenumbers written as negative", "moving_atoms": "C8H14HfO3", "zero_point_energy_less_the_reactants_eV": -0.06, "wavenumbers_per_cm": [3224, 3211, 3142, 3078, 3059, 3032, 3031, 3020, 3009, 3004, 3001, 2944, 2941, 2932, 1490, 1486, 1480, 1475, 1475, 1464, 1462, 1461, 1458, 1435, 1416, 1359, 1350, 1241, 1187, 1178, 1173, 1171, 1170, 1167, 1164, 1118, 1103, 1085, 1065, 1046, 1006, 979, 904, 872, 831, 809, 776, 759, 715, 597, 582, 521, 456, 406, 286, 239, 222, 210, 199, 195, 171, 160, 153, 145, 140, 131, 113, 101, 98, 94, 89, 82, 69, 56, 53, 34, 33, -27]}, "positions_Å": {"the saddle": "Cu50 -1.29 8.01 12.28; Cu52 1.23 3.64 12.15; Cu53 2.56 5.82 12.24; Cu54 1.24 8.03 12.08; Hf65 0.27 9.37 14.49; C66 1.05 6.82 15.24; C67 0.34 5.70 14.73; C68 1.30 4.78 14.23; C69 2.61 5.37 14.41; C70 2.42 6.62 15.04; H71 0.62 7.52 15.96; H72 -0.71 5.48 14.86; H73 1.11 3.71 14.16; H74 3.54 4.82 14.39; H75 3.22 7.28 15.34; C76 -1.99 10.90 15.95; O77 -0.65 10.63 15.63; H78 -2.10 11.96 16.19; H79 -2.31 10.32 16.81; H80 -2.66 10.67 15.11; C81 3.31 10.01 15.64; O82 2.04 9.76 15.12; H83 3.43 9.54 16.62; H84 4.08 9.61 14.96; H85 3.48 11.09 15.74; C86 -2.46 7.66 15.12; O87 -1.39 8.22 14.39; H88 -2.62 6.62 14.84; H89 -3.39 8.21 14.91; H90 -2.26 7.72 16.19", "the path's end": "Cu49 -0.05 5.80 12.25; Cu51 2.50 1.45 12.13; Cu53 2.56 5.79 12.22; Cu54 1.25 8.06 12.23; Cu62 6.29 8.01 12.13; Cu63 5.04 10.17 12.14; Hf65 6.38 9.41 14.60; C66 0.86 7.75 14.38; C67 0.00 6.59 14.40; C68 0.82 5.44 14.39; C69 2.20 5.86 14.36; C70 2.20 7.29 14.37; H71 0.53 8.76 14.61; H72 -1.06 6.62 14.61; H73 0.49 4.42 14.58; H74 3.04 5.24 14.61; H75 3.08 7.91 14.53; C76 3.53 10.72 15.62; O77 4.74 10.16 15.22; H78 3.70 11.64 16.20; H79 2.96 10.02 16.24; H80 2.93 10.98 14.73; C81 8.92 11.18 15.73; O82 7.84 10.41 15.32; H83 9.63 10.57 16.32; H84 9.45 11.58 14.86; H85 8.59 12.01 16.36; C86 6.23 6.31 15.67; O87 6.50 7.62 15.27; H88 6.25 5.64 14.80; H89 5.23 6.25 16.13; H90 6.97 5.97 16.40"}, "notes_on_the_results": {"doubts": ["In the saddle the molecule comes within 2.4 Å of its periodic image, so the values are those of a crowded layer."]}}, {"sort": "scission of its Hf–OMe bond", "equation": "HfCp(OMe)₃ → Hf(C₅H₅)(OMe)₂* + OMe*", "reacting_bonds": {"where_the_path's_search_began": "with only the ligand brought to a Cu atom bonded to nine Cu", "bonds_to_break": ["Hf65–O87"], "pairs_that_the_search_drew_together": ["O87–Cu49"]}, "outcome": "One saddle was found on the path. The product has a lower form, which a learned potential found and DFT relaxed, and the way to it wasn't calculated. The reaction energy is that form's.", "doubts": ["Some of these results are doubtful; see the notes after them."], "values": [{"quantity": "barrier, from the bound molecule to the highest saddle", "eV": {"r²SCAN+rVV10": 0.59, "optB88-vdW": 0.69, "rev-vdW-DF2": 0.65, "RPBE": 0.75}, "agreement": "The slab's 3 methods with dispersion span 0.10 eV, or 17% of r²SCAN+rVV10's value."}, {"quantity": "energy of the highest saddle, from the reactants apart", "eV": {"r²SCAN+rVV10": -0.75, "optB88-vdW": -0.36, "rev-vdW-DF2": -0.17, "RPBE": 2.03}, "agreement": "The slab's 3 methods with dispersion agree on the sign, and span 0.58 eV, or 77% of r²SCAN+rVV10's value. RPBE, without dispersion, has the opposite sign to r²SCAN+rVV10."}, {"quantity": "reaction energy with all the products on the surface, from the reactants apart", "eV": {"r²SCAN+rVV10": -1.08, "optB88-vdW": -0.68, "rev-vdW-DF2": -0.5, "RPBE": 1.66}, "agreement": "The slab's 3 methods with dispersion agree on the sign, and span 0.58 eV, or 54% of r²SCAN+rVV10's value. RPBE, without dispersion, has the opposite sign to r²SCAN+rVV10."}], "states": [{"state": "the saddle", "is": "a saddle", "energy_eV": -0.75, "lengths_Å": {"Hf65–O87": 3.19, "O87–Cu49": 2.0}, "imaginary_wavenumber_per_cm": 158, "bonded_neighbours_Å": {"Cu49": "O87 2.00, 9 Cu at 2.48 to 2.64", "Hf65": "O82 1.90, O77 1.95, C70 2.48, C69 2.49, C68 2.53, C66 2.54, C67 2.57, Cu50 2.63, Cu55 3.07, Cu54 3.25", "O87": "C86 1.42, Cu49 2.00, Cu61 2.06"}, "bader_charges_e": {"Cu49": 0.21, "Hf65": 2.31, "O87": -1.18, "sum over the atoms from the gas": -0.19}, "work_function_eV": 3.45, "dipole_e_Å": 0.72, "other_bonds_since_the_reactants": "Cu50–Hf65, Cu54–Hf65, Cu55–Hf65 and Cu61–O87 formed"}, {"state": "the settled product", "bonded_neighbours_Å": {"Cu49": "O87 2.01, 9 Cu at 2.46 to 2.67", "Hf65": "O77 1.92, O82 1.93, C70 2.48, C66 2.51, C69 2.51, C67 2.54, C68 2.55, Cu55 2.63, Cu59 3.07, Cu60 3.08", "O87": "C86 1.42, Cu64 2.00, Cu49 2.01, Cu61 2.03"}, "bader_charges_e": {"Cu49": 0.18, "Hf65": 2.28, "O87": -1.16}, "work_function_eV": 3.37, "dipole_e_Å": 0.76}], "notes_on_the_results": {"doubts": ["In the saddle the molecule comes within 2.5 Å of its periodic image, so the values are those of a crowded layer."]}}, {"sort": "scission of one of its C–H bonds", "equation": "HfCp(OMe)₃ → C₈H₁₃HfO₃* + H*, by C–H scission", "reacting_bonds": {"where_the_path's_search_began": "at a C bonded to two C, one H and one Hf, with the molecule's H brought to a Cu atom bonded to nine Cu, and its C to a Cu atom bonded to nine Cu", "bonds_to_break": ["C69–H74"], "pairs_that_the_search_drew_together": ["H74–Cu55", "C69–Cu59"]}, "outcome": "One saddle was found on the path. The product has a lower form, which a learned potential found and DFT relaxed, and the way to it wasn't calculated. The reaction energy is that form's.", "doubts": ["Some of these results are doubtful; see the notes after them."], "values": [{"quantity": "barrier, from the bound molecule to the highest saddle", "eV": {"r²SCAN+rVV10": 1.17, "optB88-vdW": 1.36, "rev-vdW-DF2": 1.23, "RPBE": 1.23}, "agreement": "The slab's 3 methods with dispersion span 0.19 eV, or 16% of r²SCAN+rVV10's value."}, {"quantity": "energy of the highest saddle, from the reactants apart", "eV": {"r²SCAN+rVV10": -0.17, "optB88-vdW": 0.31, "rev-vdW-DF2": 0.41, "RPBE": 2.51}, "agreement": "The slab's 3 methods with dispersion disagree on the sign, and span 0.58 eV, or 341% of r²SCAN+rVV10's value. RPBE, without dispersion, has the opposite sign to r²SCAN+rVV10."}, {"quantity": "reaction energy with all the products on the surface, from the reactants apart", "eV": {"r²SCAN+rVV10": -1.22, "optB88-vdW": -0.6, "rev-vdW-DF2": -0.5, "RPBE": 1.71}, "agreement": "The slab's 3 methods with dispersion agree on the sign, and span 0.72 eV, or 59% of r²SCAN+rVV10's value. RPBE, without dispersion, has the opposite sign to r²SCAN+rVV10."}], "states": [{"state": "the saddle", "is": "a saddle", "energy_eV": -0.17, "lengths_Å": {"C69–H74": 1.66, "H74–Cu55": 1.75, "C69–Cu59": 2.02}, "imaginary_wavenumber_per_cm": 668, "bonded_neighbours_Å": {"Cu55": "H74 1.75, 9 Cu at 2.46 to 2.57", "Cu59": "H74 1.73, C69 2.02, 9 Cu at 2.56 to 2.66", "C69": "C70 1.43, C68 1.43, Cu59 2.02, Hf65 2.38", "H74": "Cu59 1.73, Cu55 1.75, Cu54 1.75"}, "bader_charges_e": {"Cu55": 0.03, "Cu59": 0.17, "C69": -0.39, "H74": -0.11, "sum over the atoms from the gas": -0.49}, "work_function_eV": 3.18, "dipole_e_Å": 0.85, "other_bonds_since_the_reactants": "Cu54–H74, Cu63–Hf65, Cu63–O82, Cu64–Hf65 and Cu64–O87 formed"}, {"state": "the settled product", "bonded_neighbours_Å": {"Cu55": "9 Cu at 2.45 to 2.55", "Cu59": "C69 2.03, 9 Cu at 2.45 to 2.59, Hf65 3.12", "C69": "C70 1.45, C68 1.45, Cu59 2.03, Cu54 2.17, Hf65 2.44", "H74": "Cu49 1.70, Cu50 1.71, Cu54 1.75"}, "bader_charges_e": {"Cu55": 0.03, "Cu59": 0.05, "C69": -0.47, "H74": -0.31}, "work_function_eV": 3.13, "dipole_e_Å": 0.88}], "notes_on_the_results": {"doubts": ["In the saddle the molecule comes within 2.8 Å of its periodic image, so the values are those of a crowded layer."]}}], "rates": {"about": "Rates are by transition-state theory, from each named method's energies on r²SCAN+rVV10's structures, with a value for each temperature. The spread is the range of the methods' logarithms. rev-vdW-DF2 and optB88-vdW are close kin, so their agreement shows little. Gases are ideal, with their translation, rigid rotation, symmetry number and spin. Calculated vibrations are r²SCAN+rVV10's harmonic ones, of the whole molecule and of the surface's light atoms that it engages. A small imaginary one counts as real, and any under 50 cm⁻¹ is raised to that. Every site is taken to cover 0.2 nm², to match the calculated one, to ignore its neighbours and to trap each molecule that strikes it while it's empty. Desorption follows from that by detailed balance. “At once” marks a constant over kT/h, about 10¹³ s⁻¹, where this theory fails and no spread is given. A reaction's rate is how fast an unreacted site is converted for good, if that were its only reaction. A product can fall back until its by-product leaves, or until a further step uses it up, which is assumed to take a second. Only the time that a site spends unreacted is counted, so a rate can exceed that step's. An H atom that splits off an arriving molecule on a metal is assumed not to return. The rate includes the wait for a molecule, so it can't exceed the collisions, and methods that all reach that limit may still differ on the barrier. Tunnelling, other conformers and a weakly bound molecule's free gliding are left out, so the spread isn't the whole error. These are single steps on an ideal face, and not rates of growth.", "celsius": [150, 250, 350, 450], "gas_pressure_Pa": 10, "log10_collisions_with_a_site_per_second": [4.1, 4.1, 4.1, 4.0], "the_whole_molecule": {"vibrations": "calculated", "entropy_of_adsorption_J_per_mol_K_at_250_C_and_1_bar": -235, "desorption": {"log10_prefactor_per_second_at_250_C": 20.2, "arrhenius_activation_energy_eV_at_250_C": {"r²SCAN+rVV10": 1.26, "rev-vdW-DF2": 0.74, "optB88-vdW": 0.97}, "log10_rate_constant_per_second": {"r²SCAN+rVV10": [5.1, 8.0, 10.0, 11.3], "rev-vdW-DF2": [11.3, 13.0, "at once", "at once"], "optB88-vdW": [8.6, 10.8, 12.3, "at once"], "spread": [6.2, 5.0, null, null]}}, "log10_share_of_sites_taken_if_it_did_not_react": {"r²SCAN+rVV10": [-1.0, -3.9, -5.9, -7.3], "rev-vdW-DF2": [-7.2, -8.9, -10.1, -10.9], "optB88-vdW": [-4.4, -6.7, -8.2, -9.3], "spread": [6.2, 5.0, 4.2, 3.6]}}, "reactions": [{"equation": "HfCp(OMe)₃ → Hf(OMe)₃* + C₅H₅*", "note": "By r²SCAN+rVV10 at 350 °C its product mostly falls back, so its rate rests on the assumed further step, and would be higher if that is quicker, as when its parts move apart on the metal or one of them desorbs.", "vibrations": "calculated", "over_its_transition_state_from_the_bound_molecule": {"log10_prefactor_per_second_at_250_C": 12.6, "arrhenius_activation_energy_eV_at_250_C": {"r²SCAN+rVV10": 0.72, "rev-vdW-DF2": 0.74, "optB88-vdW": 0.79}, "log10_rate_constant_per_second": {"r²SCAN+rVV10": [4.0, 5.6, 6.8, 7.6], "rev-vdW-DF2": [3.7, 5.4, 6.5, 7.4], "optB88-vdW": [3.2, 5.0, 6.2, 7.1], "spread": [0.8, 0.6, 0.6, 0.5]}}, "log10_reverse_rate_constant_per_second": {"r²SCAN+rVV10": [-2.9, -0.4, 1.2, 2.4], "rev-vdW-DF2": [-3.4, -0.8, 0.9, 2.1], "optB88-vdW": [-2.9, -0.4, 1.2, 2.4], "spread": [0.5, 0.4, 0.3, 0.3]}, "log10_rate_of_first_reaching_its_product_per_site_per_second": {"r²SCAN+rVV10": [3.0, 1.7, 0.9, 0.3], "rev-vdW-DF2": [-3.5, -3.5, -3.6, -3.5], "optB88-vdW": [-1.3, -1.7, -2.0, -2.2], "spread": [6.5, 5.2, 4.5, 3.8]}, "log10_rate_per_site_per_second_if_it_were_the_only_reaction": {"r²SCAN+rVV10": [3.0, 1.6, -0.4, -2.1], "rev-vdW-DF2": [-3.5, -3.6, -4.5, -5.7], "optB88-vdW": [-1.3, -1.9, -3.3, -4.6], "spread": [6.5, 5.2, 4.1, 3.6]}}, {"equation": "HfCp(OMe)₃ → Hf(C₅H₅)(OMe)₂* + OMe*", "note": "By r²SCAN+rVV10 at 150 °C its product mostly falls back, so its rate rests on the assumed further step, and would be higher if that is quicker, as when its parts move apart on the metal or one of them desorbs.", "vibrations": "calculated", "over_its_transition_state_from_the_bound_molecule": {"log10_prefactor_per_second_at_250_C": 12.3, "log10_rate_constant_per_second": {"r²SCAN+rVV10": [5.3, 6.7, 7.6, 8.2], "rev-vdW-DF2": [4.6, 6.1, 7.1, 7.8], "optB88-vdW": [4.2, 5.7, 6.8, 7.6], "spread": [1.1, 1.0, 0.8, 0.6]}}, "log10_rate_per_site_per_second_if_it_were_the_only_reaction": {"r²SCAN+rVV10": [-4.2, -6.5, -8.1, -9.2], "rev-vdW-DF2": [-11.1, -12.2, -12.8, -13.3], "optB88-vdW": [-8.9, -10.4, -11.3, -12.0], "spread": [6.9, 5.7, 4.7, 4.1]}}, {"equation": "HfCp(OMe)₃ → C₈H₁₃HfO₃* + H*, by C–H scission", "note": "By r²SCAN+rVV10 at 150 °C its H could return within a second, so its rate holds only if that H is carried off.", "vibrations": "calculated", "over_its_transition_state_from_the_bound_molecule": {"log10_prefactor_per_second_at_250_C": 12.9, "arrhenius_activation_energy_eV_at_250_C": {"r²SCAN+rVV10": 1.0, "rev-vdW-DF2": 1.06, "optB88-vdW": 1.19}, "log10_rate_constant_per_second": {"r²SCAN+rVV10": [1.0, 3.3, 4.8, 6.0], "rev-vdW-DF2": [0.3, 2.7, 4.3, 5.5], "optB88-vdW": [-1.3, 1.4, 3.3, 4.6], "spread": [2.3, 1.9, 1.5, 1.4]}}, "log10_reverse_rate_constant_per_second": {"r²SCAN+rVV10": [1.0, 3.4, 4.9, 6.1], "rev-vdW-DF2": [2.7, 4.7, 6.1, 7.0], "optB88-vdW": [2.7, 4.7, 6.1, 7.0], "spread": [1.7, 1.3, 1.2, 0.9]}, "log10_chance_that_a_colliding_molecule_reacts_before_it_leaves": {"r²SCAN+rVV10": [-4.1, -4.7, -5.1, -5.4], "rev-vdW-DF2": [-11.0, -10.4, -9.8, -9.4], "optB88-vdW": [-9.8, -9.4, -9.0, -8.7], "spread": [6.9, 5.7, 4.7, 4.0]}, "log10_rate_per_site_per_second_if_it_were_the_only_reaction": {"r²SCAN+rVV10": [0.0, -0.6, -1.1, -1.3], "rev-vdW-DF2": [-6.9, -6.3, -5.8, -5.4], "optB88-vdW": [-5.7, -5.3, -5.0, -4.7], "spread": [6.9, 5.7, 4.7, 4.1]}}]}, "run_times": ["placing of the adsorbate's starts, by geometry alone: 5 s on 4 vCPUs (Intel Xeon).", "relaxations with a learned potential, and not DFT, 2 runs (90 atoms): 2 to 54 s each on one shared H100.", "anneals by molecular dynamics, and relaxations with a learned potential, and not DFT, 4 runs (90 atoms): 45 to 62 s each on one shared H100.", "search for poses with the learned potential PET-MAD-S 1.6.0 and D3 (90 atoms): 1,067 s on 16 vCPUs (Intel Xeon).", "r²SCAN+rVV10 relaxation, with the learned potential PET-MAD choosing the steps, 10 runs (64 to 90 atoms): 85 to 965 s each on 16 vCPUs (AMD EPYC, Intel Xeon).", "r²SCAN+rVV10 single point, with a search for lower electronic states, 10 runs (64 to 90 atoms): 797 to 2,362 s each on 16 vCPUs (AMD EPYC, Intel Xeon).", "r²SCAN+rVV10 relaxation of a molecule in the DFT code, with the learned potential PET-MAD choosing the steps (26 atoms): 70 s on 16 vCPUs (AMD EPYC).", "r²SCAN+rVV10 single point of a molecule in the DFT code, with a search for lower electronic states (26 atoms): 55 s on 16 vCPUs (AMD EPYC).", "search for the step's paths with the learned potential PET-MAD and D3(BJ), 3 runs (90 atoms): 1,424 to 4,017 s each on 16 vCPUs (AMD EPYC, Intel Xeon).", "r²SCAN+rVV10 search for saddles and their ends in the DFT code, with the learned potential PET-MAD choosing the steps, 3 runs (90 atoms): 7,374 to 32,935 s each on 16 vCPUs (AMD EPYC, Intel Xeon).", "a run of the DFT code that needed more memory, 17 runs (90 atoms): 439 to 5,685 s each on 16 vCPUs (AMD EPYC, Intel Xeon).", "rev-vdW-DF2 single point, with a search for lower electronic states, 2 runs (90 atoms): 439 to 440 s each on 32 vCPUs (Intel Xeon).", "optB88-vdW single point, with a search for lower electronic states, 3 runs (90 atoms): 432 to 1,106 s each on 32 vCPUs (Intel Xeon).", "RPBE single point, with a search for lower electronic states, 3 runs (64 to 90 atoms): 344 to 562 s each on 16 vCPUs (AMD EPYC, Intel Xeon).", "rev-vdW-DF2 single point of a molecule in the DFT code, with a search for lower electronic states (26 atoms): 46 s on 16 vCPUs (AMD EPYC).", "optB88-vdW single point of a molecule in the DFT code, with a search for lower electronic states (26 atoms): 306 s on 16 vCPUs (Intel Xeon).", "RPBE single point of a molecule in the DFT code, with a search for lower electronic states (26 atoms): 16 s on 16 vCPUs (AMD EPYC).", "rev-vdW-DF2 single point, with a search for lower electronic states, 2 runs (64 to 90 atoms): 259 to 917 s each on 16 vCPUs (AMD EPYC, Intel Xeon).", "optB88-vdW single point, with a search for lower electronic states (64 atoms): 250 s on 16 vCPUs (AMD EPYC).", "rev-vdW-DF2 single points on 3 structures in the DFT code, with a search for lower electronic states, 3 runs (90 atoms): 1,169 to 2,404 s each on 32 vCPUs (AMD EPYC, Intel Xeon).", "optB88-vdW single points on 3 structures in the DFT code, with a search for lower electronic states, 3 runs (90 atoms): 790 to 1,544 s each on 32 vCPUs (AMD EPYC, Intel Xeon).", "RPBE single points on 3 structures in the DFT code, with a search for lower electronic states (90 atoms): 899 s on 32 vCPUs (AMD EPYC).", "r²SCAN+rVV10 single point, with a search for lower electronic states, 4 runs (90 atoms): 656 to 1,772 s each on 32 vCPUs (AMD EPYC, Intel Xeon).", "RPBE single points on 3 structures in the DFT code, with a search for lower electronic states, 2 runs (90 atoms): 2,434 to 3,497 s each on 16 vCPUs (AMD EPYC, Intel Xeon).", "r²SCAN+rVV10 force constants by finite differences in the DFT code, 15 runs (26 to 90 atoms): 1,096 to 23,341 s each on 16 vCPUs (AMD EPYC, Intel Xeon).", "RPBE single point, with a search for lower electronic states (90 atoms): 348 s on 32 vCPUs (AMD EPYC)."]}